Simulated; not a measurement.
{"formula": "CuIrS2", "space_group": "C2/m", "property": "refractive index and optical absorption", "method": {"name": "r²SCAN by independent particles, moved to HSE06's gap, without excitons, local fields, phonons or spin–orbit coupling", "program": "dft", "known_error": "In our tests on 54 crystals with direct gaps over 1.2 eV, it missed the refractive index measured below the gap by 3% on average, while Abbe numbers were about a quarter too high, and absorption near the edge was often only half the measured."}, "notes": ["If p, d or f levels of Ir form a band edge, spin–orbit coupling mixes them, which can brighten a weak or forbidden transition, though not one that parity forbids.", "The onsets share the error of HSE06's gap. In our tests on nine compounds of Pd, Pt or Ir without moments, none an oxide, fluoride or chloride, HSE06 missed the measured gap by 0.3 eV on average, either way.", "Coordinates of k are in the reciprocal axes of the conventional cell.", "The remaining notes are on the crystal's structure and ground state.", "r²SCAN puts Cu's and Ag's filled d levels too high, so such a compound's gap is typically 0.6 to 1.1 eV too narrow, and can close."], "structure": {"cell": {"a": 12.203, "b": 3.566, "c": 6.3, "beta": 103.26}, "sites": [["Cu", "4i", 0.0248, 0, 0.2808], ["Ir", "4i", 0.2466, 0, 0.2446], ["S", "4i", 0.1547, 0, 0.8676], ["S", "4i", 0.3556, 0, 0.6094]], "relaxed_in": "r²SCAN", "starting_structure": "a calculated one from the Alexandria database"}, "values": {"refractive_index_at_long_wavelengths": 3.57, "electronic_permittivity": 12.7, "refractive_index_at_589_nm": 4.3, "refractive_index_at_589_nm_by_polarisation": {"at 5° from a": 4.04, "nearly perpendicular to the ab plane": 4.22, "along b": 4.69}, "birefringence_at_long_wavelengths": 0.358, "birefringence_at_589_nm": 0.651, "abbe_number": null, "onset_of_direct_absorption_at_1_per_μm_eV": 1.75, "onset_above_band_gap_eV": 0.44, "onset_of_direct_absorption_at_10_per_μm_eV": 1.78, "direct_absorption_at_589_nm_per_μm": 26, "efficiency_of_an_ideal_solar_cell_0.5_μm_thick_by_direct_absorption_percent": 19.5}, "ground_state": {"method": "r²SCAN", "program": "dft", "energy_above_hull_meV_per_atom": 79, "magnetic_order": "none"}, "notes_on_the_results": {"notes": ["Every transition is moved up by 0.80 eV, which makes the least direct gap 1.75 eV, as in HSE06. The band gap in HSE06 is 1.31 eV, and without phonons nothing is absorbed between the two.", "The transition across r²SCAN's least direct gap, at a point near k = (0.33, 0.26, 0.11), is weak: its Kane energy 2|p|²/m is 0.23 eV, as a mean over polarisations. The first transition at that point whose mean Kane energy is 1 eV or more lies 1.62 eV higher. But absorption is strong just above that gap, so the transition across the least direct gap doesn't describe the edge.", "The polarisations' onsets lie close together: their spread, from where one reaches 1 per μm to where all do, is 0.01 eV.", "Up to 9 eV, the mean ε₂, smoothed by 0.1 eV, has peaks of 14 at 2.6 eV and 8.6 at 7.5 eV.", "Light of 589 nm lies above the direct gap, so the index there is the real part of a complex one, which we haven't tested and which can change fast with the wavelength. The mean index doesn't rise from 656 nm to 486, where it is 4.63 and 4.08, so it has no Abbe number.", "Sunlight (AM1.5G) offers 35.6 mA/cm² above the band gap of 1.31 eV, of which a film 500 nm thick on a mirror, with no reflection at its front, absorbs 21.1 by direct transitions. With only the radiative loss of a perfect absorber with that gap, a film's efficiency would be 19.5%. With so indirect a gap a real film also absorbs with a phonon's help, as silicon does, and could be far more efficient."]}, "run_times": {"this_property": ["HSE06 single point with band energies, 2 runs (8 atoms, 135 k-points): 23 s (bands at 1 k-point) and 33 s (bands at 14 k-points) on 16 vCPUs (Intel Xeon).", "r²SCAN single point with independent-particle optics (8 atoms, 240 k-points, 120-point k-mesh for the optics, 86 bands, k·p interpolation between the k-points): 49 s on 4 vCPUs (Intel Xeon).", "r²SCAN single point with independent-particle optics (8 atoms, 240 k-points, 1 k-point for the optics, 22 empty bands): 24 s on 4 vCPUs (Intel Xeon).", "Together these used 20 vCPU-minutes."]}}